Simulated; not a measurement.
{"formula": "YAuGa", "space_group": "C2/m", "property": "relaxed structure and formation energy", "method": {"name": "r²SCAN", "program": "our DFT code", "known_error": "On alloys and other crystals with few anions or none in our tests, it missed measured formation enthalpies by 0.05 eV per atom and volumes by 1.5% on average. Its competing phases and elements may have used any of our builds. Put on one zero, their energies agreed within 0.13 meV per atom in nine of ten, but about one magnetic run in fifty ended in another state."}, "notes": ["A learned potential took the relaxation's first steps, and DFT finished it. No distortion of lower symmetry was looked for, except any that an order of spins or orbitals brings, so the crystal may be unstable against one.", "The values with spin–orbit coupling rest on a further run, with no atom moved. All the others leave it out. In our tests on six compounds, our DFT code and VASP differed by 0.01 eV per atom on average in the coupling's effect on the formation energy.", "The hull is built from a list of measured and predicted phases of these elements, in the same method. Most of those were relaxed by a learned potential and then loosely by DFT, which in a few left the potential's cell as it was.", "In our tests the cohesive energies of 22 transition metals missed by 0.4 eV per atom on average, and a compound carries its elements' errors in proportion.", "The states at the Fermi level are averaged over about 0.1 eV.", "The formation energy is relative to hcp Y (ferromagnetic in r²SCAN, unlike the real metal; the moments lower that metal by about 40 meV per Y atom), fcc Au and α-Ga.", "The relaxed crystal is itself among the listed phases, one from the Materials Project."], "values": {"formation_energy_eV_per_atom": -0.889, "energy_above_hull_meV_per_atom": 31, "cohesive_energy_eV_per_atom": 4.35, "band_gap_eV": 0.0, "states_at_fermi_level_per_eV_per_atom": 0.33, "unenhanced_sommerfeld_coefficient_mJ_per_K2_per_mol_of_atoms": 0.78, "density_g_per_cm3": 9.54, "volume_Å3_per_atom": 20.63, "magnetic_order": "none", "formation_energy_with_spin_orbit_eV_per_atom": -0.915, "band_gap_with_spin_orbit_eV": 0.0, "states_at_fermi_level_with_spin_orbit_per_eV_per_atom": 0.34, "dimensions_of_bonding": 3, "is_polar": false, "nearest_neighbours_Å": {"Ga–Ga": 2.55, "Au–Ga": 2.58, "Y–Au": 3.05}, "neighbours": {"Y": "6 Au at 3.05 to 3.24 Å, 6 Ga at 3.09 to 3.28 Å and 1 Y at 3.46 Å", "Au": "3 Ga (2 at 2.58 and 1 at 2.91 Å), 1 Au at 2.83 Å and 6 Y at 3.05 to 3.24 Å", "Ga": "1 Ga at 2.55 Å, 3 Au (2 at 2.58 and 1 at 2.91 Å) and 6 Y at 3.09 to 3.28 Å"}, "lowest_mixture_of_other_formulas": [{"formula": "Y3Au2Ga4", "space_group": "C2/m", "share_of_atoms": 0.5, "formation_energy_eV_per_atom": -0.848, "structure_is_from": "Alexandria"}, {"formula": "Y3Au4Ga2", "space_group": "C2/m", "share_of_atoms": 0.5, "formation_energy_eV_per_atom": -0.89, "structure_is_from": "Alexandria"}], "energy_above_that_mixture_meV_per_atom": -20}, "structure": {"cell": {"a": 10.456, "b": 4.459, "c": 7.13, "beta": 131.86}, "sites": [["Y", "4i", 0.0371, 0, 0.297], ["Au", "4i", 0.3229, 0, 0.2831], ["Ga", "4i", 0.3422, 0, 0.8945]], "relaxed_in": "r²SCAN", "before_relaxation": {"source": "a calculated one from the Materials Project", "space_group": "C2/m", "cell": {"a": 10.452, "b": 4.457, "c": 7.121, "beta": 131.77}, "sites": [["Y", "4i", 0.0371, 0, 0.297], ["Au", "4i", 0.3231, 0, 0.2837], ["Ga", "4i", 0.342, 0, 0.8939]]}}, "notes_on_the_results": {"notes": ["The crystal lies 31 meV per atom above another structure of this formula, one built by analogy with a form of CeAgGa, in space group Imm2. That structure has a formation energy of −0.921 eV per atom and 20.6 Å³ per atom, and is listed with 6 atoms in its primitive cell. On its own mesh of k-points, that structure's gap is zero in r²SCAN.", "No lower state came from starting with parallel spins."]}, "run_times": {"relaxation_and_ground_state": ["The learned potential PET-MAD, first guess at the structure, which DFT may not use (6 atoms): 12 s on 4 vCPUs (AMD EPYC).", "Our DFT code, r²SCAN single point, 5 runs (6 atoms): from 9 s (75 k-points, spin-polarised) to 21 s (768 k-points) on 4 vCPUs (AMD EPYC), summing to 69 s.", "Our DFT code, r²SCAN relaxation (6 atoms, 320 k-points, 5 steps): 11 s on 16 vCPUs (AMD EPYC).", "Our DFT code, r²SCAN single point with band energies (6 atoms, 360 k-points, bands at 505 k-points): 6 s on 16 vCPUs (AMD EPYC).", "Our DFT code, r²SCAN single point with density of states (6 atoms, 196 k-points, 1,568-point k-mesh for the density of states): 8 s on 16 vCPUs (AMD EPYC).", "Our DFT code, r²SCAN+SOC single point with density of states (6 atoms, 196 k-points, 1,568-point k-mesh for the density of states): 32 s on 16 vCPUs (AMD EPYC).", "Together these used 21 vCPU-minutes."]}}